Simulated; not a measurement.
{"formula": "Ca8Ga2Al", "space_group": "C2/m", "property": "magnetic ground state among collinear orders", "method": {"name": "r²SCAN", "program": "dft", "known_error": "On metals with no moment on V to Ni or in an f shell in our tests, it told rightly whether a magnet has a net moment or is an antiferromagnet in 4 of 7, gave moments to 7 of 18 that have no magnetic order, and made weak magnets' moments several times too large. Its competing phases and elements may have used one too. Put on one zero, their energies agreed within 0.13 meV per atom in nine of ten, but about one magnetic run in fifty ended in another state."}, "notes": ["The moments are spins alone, and a site's is that within a sphere whose radius is about 0.4 of its atom's shortest bond.", "A label such as Ca1 counts that element's sites, in the structure's order.", "The polarisation is averaged over about 0.1 eV."], "caution": "Some of these results are doubtful; see the notes after them.", "structure": {"cell": {"a": 18.551, "b": 5.315, "c": 7.462, "beta": 110.75}, "sites": [["Ca", "4i", 0.0989, 0, 0.4546], ["Ca", "4i", 0.1706, 0, 0.9589], ["Ca", "4i", 0.3021, 0, 0.6966], ["Ca", "4i", 0.4708, 0, 0.2142], ["Ga", "4i", 0.3204, 0, 0.3065], ["Al", "2a", 0, 0, 0]], "relaxed_in": "r²SCAN", "starting_structure": "a calculated one from the Alexandria database"}, "values": {"magnetic_order": "ferromagnetic", "kind_of_order_is_decided_in_this_method": false, "net_moment_μB_per_formula_unit": 0.82, "magnetisation_T": 0.028, "site_moments_μB": {"Ca1": 0.06, "Ca4": 0.03, "Al": -0.1}, "spin_polarisation_at_fermi_level_percent": 55, "list_of_orders": [{"order": "parallel spins", "energy_meV_per_magnetic_atom": 0}, {"order": "no moments", "energy_meV_per_magnetic_atom": 6.7}]}, "ground_state": {"method": "r²SCAN", "program": "dft", "energy_above_hull_meV_per_atom": 7}, "notes_on_the_results": {"notes": ["By their coarse meshes of k-points, the list's energies can be several meV off.", "The magnetic order is undecided, since no order with opposed spins was tried. The values are for parallel spins. DFT often gives a metal weak moments that the real one lacks, so this one's may not be real.", "This is the lowest state found from two collinear starts. The list's distances and energies, per magnetic atom, are from rougher runs with fewer k-points, on the structure relaxed from parallel spins. With the full k-points, and relaxed only where that promised a gain, the best other state lies 10.1 meV per magnetic atom higher. Most of the moment lies outside the spheres of the atoms that count as magnetic, so these energies aren't couplings between those atoms' spins. The atoms that count as magnetic here are 1/4 of the Ca and all of the Al.", "It isn't a half-metal: the minority spin has a gap of 0.06 eV, but the Fermi level lies 0.29 eV above it."]}}